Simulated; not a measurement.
{"formula": "Rb2Mo3O10", "space_group": "C2/c", "property": "Bader charges", "method": {"name": "r²SCAN, with Bader's analysis of the density", "program": "our DFT code", "known_error": "In our tests on over 100 crystals, our DFT code's and VASP's mean charges of an element differed by 0.01 e in the median, and by about 0.3 e at most, in perchlorates, where our DFT code's match a calculation with all the electrons."}, "notes": ["Sites are numbered by element in the order of the structure's list, and are given only where an element's atoms differ by 0.05 e or more.", "A Bader charge is not an oxidation state: in a salt it's usually smaller, and in an alloy it also counts how the atoms share the space.", "Our own script averages the atoms' charges, and gives any maximum of the density on a bond between two like atoms of a non-metal or metalloid to those atoms.", "The remaining notes are on the crystal's structure and ground state.", "In a wide-gap oxide of Ti, V, Nb, Ta, Mo or W, the gap in r²SCAN is typically 0 to 15% below the measured edge of absorption, by our tests."], "values": {"mean_charges_e": {"Rb": 0.91, "Mo": 2.75, "O": -1.01}, "charges_of_unlike_sites_e": {"O1": -1.18, "O2": -0.89, "O3": -1.1, "O4": -0.91, "O5": -0.96}, "mean_basin_volumes_Å3": {"Rb": 26.5, "Mo": 10.0, "O": 17.6}}, "structure": {"cell": {"a": 14.16, "b": 8.179, "c": 9.232, "beta": 97.91}, "sites": [["Rb", "8f", 0.1815, 0.0851, 0.1592], ["Mo", "4e", 0, 0.7874, 0.25], ["Mo", "8f", 0.1079, 0.4283, 0.5227], ["O", "8f", 0.0248, 0.4205, 0.9068], ["O", "8f", 0.0517, 0.0823, 0.883], ["O", "8f", 0.1193, 0.2754, 0.6814], ["O", "8f", 0.142, 0.3103, 0.3859], ["O", "8f", 0.2002, 0.4395, 0.0817]], "relaxed_in": "r²SCAN", "starting_structure": "a calculated one from the Materials Project"}, "ground_state": {"method": "r²SCAN", "program": "our DFT code", "energy_above_hull_meV_per_atom": 0, "magnetic_order": "none"}, "notes_on_the_results": {"notes": ["The basins leave out 2% of the cell, where the density is under 0.001 electrons per bohr³."]}, "run_times": {"this_property": ["Our DFT code, r²SCAN single point with Bader charges (30 atoms, 72 k-points): 24 s on 16 vCPUs (AMD EPYC)."]}}